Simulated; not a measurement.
{"material": "amorphous Ge₄₆Sb₂₂Se₁₇Te₁₅", "family": "selector and phase-change alloys", "design": {"base": "Ge", "second": "Sb", "second_percent": 22, "third": "Te", "third_percent": 15, "fourth": "Se", "fourth_percent": 17}, "nominal_atomic_percent": {"Ge": 46.0, "Sb": 22.0, "Se": 17.0, "Te": 15.0}, "method": "One cell of this glass, which learned potentials quenched from the melt and DFT then relaxed. One cell's values scatter about the glass's. The melts were cooled under a load, which was chosen to bring six trial glasses near their measured densities. So fast a quench leaves more disorder than a real glass has, and the composition may really crystallise or unmix. The cells were relaxed in r²SCAN+rVV10 at one k-point, without spin, first by VASP and then more tightly by our DFT code, which moved this cell's atoms by up to 0.66 Å. The density, the neighbours, the spectrum and HSE06's levels are our DFT code's, of the cells as it left them. The moduli, the formation energy and any dielectric constant are VASP's, of the cells as VASP had left them. A cell counts as relaxed if no force is over 0.15 eV/Å. A learned potential proposes how the ions follow a strain or a field, and directions in which it slides are pinned. That can leave one cell's modulus a fifth too high. The moduli are Voigt's averages, an upper bound. Neighbours are counted within 0.4 Å of the sum of their covalent radii but not across four-membered rings, and their means are over the atoms. The mean bond length averages each kind of bond's median. The formation energy is from the elements' crystals and molecules, whose runs had their own cutoff and k-meshes, with no correction. The electrons' responses are plain r²SCAN's. The spectrum is our DFT code's, of independent electrons on a 2×2×2 mesh, with the empty bands raised by HSE06's shift. Tauc's line is fitted where α is 100,000 to 400,000 per cm. The index is at 1550 nm, from that spectrum alone. The index leaves out the defects' absorption, below the Tauc gap or under 0.25 eV in r²SCAN. A nearly gapless cell's index can be a fifth from the others'. In plain r²SCAN this cell's gap is 0.54 eV at Γ, but 0.13 eV on the spectrum's mesh, so a gap at Γ overstates its band gap.", "check_against_measurements": {"summary": "Against measurements on chalcogenide films and glasses, this method's mean error, and its root-mean-square error in a change, were: density 3% low and 4% (32 cases, and 1 with no value); Young's modulus 14% low and 20% (32 cases); index 7% high and 11% (18 cases); dielectric constant κ 4% high and 24% (8 cases, and 2 with no value); Tauc gap 22% low and 29% (27 cases). Over amorphous materials of all sorts, they were 1% high and 2% for 50 bond lengths, and 1% high and 13% for 53 coordination numbers. Between like materials the Tauc gap did no better than predicting no change. There were too few cases to judge dielectric constant κ. No formation energy or thermal conductivity was compared. The check didn't have our DFT code's relaxation, spectra and levels, so the errors with those are untested.", "properties": {"density": {"bar": "met", "least_change_taken_as_resolved": "10%"}, "Young's modulus": {"bar": "missed, with an error in a change of 20%, against a bar of 13% and 44% for predicting no change", "least_change_taken_as_resolved": "22%"}, "refractive index": {"bar": "missed, with an error in a change of 11%, against a bar of 3.5% and 22% for predicting no change", "least_change_taken_as_resolved": "13%"}, "mean bond length": {"bar": "missed, with an error in a change of 2.7% among films, against a bar of 2% and 22% for predicting no change", "least_change_taken_as_resolved": "4%"}, "mean coordination number": {"bar": "missed, with an error in a change of 13% (15% among films), against a bar of 10% and 69% for predicting no change", "least_change_taken_as_resolved": "17%"}}, "failed": {"Tauc gap, between like materials": "an error in a change of 29%, against a bar of 9% and 24% for predicting no change"}}, "atoms_in_the_cell": {"Ge": 46, "Sb": 22, "Se": 17, "Te": 15}, "density_g_per_cm3": 5.421, "youngs_modulus_gpa": null, "mean_coordination": 3.18, "mean_bond_length_angstrom": 2.618, "formation_energy_ev_per_atom": 0.045, "refractive_index": 4.854, "tauc_gap_ev": 0.478, "bulk_modulus_gpa": null, "shear_modulus_gpa": null, "hse06_gap_between_levels_at_gamma_ev": 0.772, "failures": ["It gave no response to a field. As VASP had left it, its gap in r²SCAN is under 0.25 eV, which is too narrow for a finite field."], "structure_from_the_learned_potential": {"cubic_cell_side_angstrom": 14.193, "positions_angstrom": {"Ge": [[13.153, 1.004, 5.497], [11.677, 2.051, 13.783], [11.121, 8.356, 2.352], [7.794, 8.861, 11.571], [13.77, 5.362, 1.179], [10.637, 13.27, 3.709], [8.021, 2.63, 13.416], [5.064, 1.924, 6.792], [14.022, 1.941, 10.454], [1.125, 11.549, 6.092], [0.8, 13.936, 6.614], [8.194, 2.19, 8.976], [2.33, 12.708, 10.239], [1.757, 9.595, 2.69], [12.983, 11.309, 0.504], [13.561, 1.934, 3.242], [5.742, 9.504, 3.499], [6.472, 13.386, 4.164], [12.594, 8.882, 4.265], [8.55, 3.78, 6.935], [9.702, 10.924, 4.084], [1.963, 2.547, 13.766], [8.533, 1.59, 1.556], [2.376, 7.255, 3.282], [7.218, 0.919, 5.814], [7.978, 6.487, 12.318], [12.074, 1.0, 9.116], [0.492, 5.674, 3.422], [0.05, 10.747, 4.038], [9.292, 9.971, 1.78], [0.402, 9.378, 0.671], [12.874, 12.417, 2.739], [3.546, 2.284, 11.864], [4.478, 0.156, 1.098], [12.307, 3.412, 1.544], [1.349, 3.391, 3.681], [8.817, 6.8, 8.44], [5.022, 0.497, 12.802], [9.511, 8.684, 9.818], [2.686, 1.225, 7.389], [0.96, 4.751, 13.428], [2.202, 2.193, 9.729], [2.977, 3.373, 1.768], [6.006, 11.705, 10.2], [8.537, 12.649, 10.36], [2.393, 4.506, 8.8]], "Sb": [[3.771, 11.169, 6.086], [10.514, 5.932, 12.864], [1.721, 3.536, 6.371], [6.436, 4.848, 13.792], [2.2, 9.424, 12.875], [0.434, 12.311, 12.837], [4.055, 8.117, 7.31], [14.047, 0.994, 12.973], [11.071, 10.083, 13.17], [12.542, 11.361, 10.987], [10.266, 6.34, 3.916], [4.687, 4.673, 11.505], [0.01, 10.102, 8.0], [3.994, 10.99, 1.999], [7.456, 5.418, 5.116], [0.802, 6.374, 9.735], [4.677, 7.284, 4.643], [12.649, 7.57, 0.326], [10.148, 3.207, 11.843], [12.885, 6.379, 5.263], [4.861, 5.325, 8.246], [2.461, 6.516, 12.155]], "Se": [[5.695, 2.36, 9.056], [11.436, 13.688, 5.996], [8.234, 0.016, 7.745], [7.398, 8.424, 2.15], [7.344, 7.524, 6.671], [5.129, 2.395, 1.985], [7.667, 5.498, 10.125], [4.767, 4.146, 5.758], [4.413, 12.434, 11.994], [8.815, 2.426, 4.88], [10.457, 0.325, 0.656], [10.713, 9.369, 5.68], [13.902, 13.471, 8.712], [0.276, 14.185, 2.187], [1.905, 10.272, 9.745], [10.409, 5.225, 7.604], [7.216, 0.881, 11.943]], "Te": [[7.223, 11.041, 5.218], [4.628, 9.05, 0.06], [6.969, 13.29, 1.569], [8.343, 11.2, 12.721], [11.152, 13.771, 11.31], [1.29, 7.829, 6.737], [9.806, 10.927, 8.665], [13.156, 3.149, 6.981], [5.529, 9.077, 10.319], [13.48, 4.436, 11.365], [11.616, 7.444, 10.651], [4.423, 12.856, 8.284], [3.563, 5.95, 1.27], [3.855, 13.481, 4.344], [9.913, 4.436, 1.811]]}}, "structure_relaxed_by_dft": {"cubic_cell_side_angstrom": 14.163, "positions_angstrom": {"Ge": [[13.097, 0.985, 5.474], [11.724, 2.076, 13.727], [10.997, 8.377, 2.431], [7.782, 8.799, 11.556], [13.787, 5.409, 1.13], [10.496, 13.241, 3.758], [8.056, 2.617, 13.457], [5.064, 1.847, 6.76], [13.991, 2.038, 10.516], [1.017, 11.608, 6.17], [0.756, 13.971, 6.676], [8.18, 2.095, 8.901], [2.576, 12.68, 10.218], [1.666, 9.627, 2.809], [12.965, 11.333, 0.497], [13.513, 1.931, 3.209], [5.656, 9.483, 3.304], [6.379, 13.315, 4.059], [12.49, 8.881, 4.331], [8.5, 3.78, 6.917], [9.561, 10.849, 4.129], [1.89, 2.674, 13.789], [8.596, 1.59, 1.621], [2.285, 7.272, 3.292], [7.196, 0.874, 5.691], [7.973, 6.404, 12.274], [12.031, 1.105, 9.199], [0.422, 5.665, 3.421], [14.074, 10.792, 4.13], [9.208, 10.016, 1.777], [0.203, 9.329, 0.907], [12.731, 12.42, 2.722], [3.455, 2.176, 11.921], [4.471, 0.199, 1.095], [12.309, 3.463, 1.483], [1.329, 3.382, 3.664], [8.799, 6.789, 8.465], [4.999, 0.448, 12.765], [9.498, 8.706, 9.791], [2.66, 1.239, 7.387], [1.191, 4.991, 13.376], [2.176, 2.207, 9.726], [3.033, 3.407, 1.8], [6.132, 11.656, 10.105], [8.667, 12.683, 10.378], [2.375, 4.513, 8.783]], "Sb": [[3.634, 11.21, 5.994], [10.548, 5.864, 12.729], [1.573, 3.491, 6.372], [6.477, 4.814, 13.87], [1.555, 9.227, 12.836], [0.699, 12.096, 12.854], [4.133, 8.068, 7.191], [14.065, 1.007, 13.006], [11.106, 10.019, 13.169], [12.716, 11.258, 11.046], [10.191, 6.358, 3.989], [4.868, 4.368, 11.539], [0.154, 10.08, 8.153], [3.821, 10.978, 1.884], [7.438, 5.44, 5.074], [0.935, 6.444, 9.766], [4.65, 7.251, 4.468], [12.501, 7.564, 0.424], [10.135, 3.138, 11.805], [12.828, 6.395, 5.299], [4.819, 5.34, 8.165], [2.922, 6.512, 11.908]], "Se": [[5.684, 2.229, 9.019], [11.546, 13.441, 5.96], [8.28, 0.006, 7.581], [7.374, 8.377, 2.064], [7.313, 7.496, 6.718], [5.186, 2.42, 2.034], [7.602, 5.443, 10.072], [4.799, 4.115, 5.797], [4.508, 12.32, 11.956], [8.787, 2.447, 4.832], [10.531, 0.356, 0.721], [10.542, 9.193, 5.728], [13.833, 13.56, 8.787], [0.281, 14.098, 2.247], [2.299, 10.239, 9.61], [10.38, 5.218, 7.62], [7.182, 0.921, 11.923]], "Te": [[7.073, 10.967, 5.145], [4.154, 9.097, 13.979], [6.9, 13.242, 1.491], [8.311, 11.177, 12.648], [11.257, 13.67, 11.377], [1.359, 7.908, 6.677], [9.743, 10.944, 8.593], [12.99, 3.151, 6.967], [5.562, 9.041, 10.227], [13.575, 4.575, 11.362], [11.657, 7.499, 10.615], [4.617, 12.857, 8.129], [3.536, 6.015, 1.261], [3.739, 13.45, 4.257], [9.909, 4.448, 1.847]]}}, "structure_as_vasp_had_left_it": {"cubic_cell_side_angstrom": 14.171, "positions_angstrom": {"Ge": [[13.113, 0.997, 5.439], [11.682, 2.086, 13.755], [11.097, 8.409, 2.353], [7.686, 8.749, 11.544], [13.789, 5.397, 1.132], [10.552, 13.244, 3.729], [8.019, 2.572, 13.444], [5.061, 1.886, 6.762], [13.966, 2.053, 10.438], [1.082, 11.658, 6.077], [0.793, 14.028, 6.615], [8.191, 2.054, 8.924], [2.418, 12.698, 10.283], [1.746, 9.638, 2.727], [12.977, 11.304, 0.473], [13.555, 1.915, 3.169], [5.746, 9.476, 3.459], [6.466, 13.313, 4.06], [12.567, 8.87, 4.284], [8.521, 3.74, 6.933], [9.627, 10.857, 4.105], [1.963, 2.663, 13.749], [8.581, 1.566, 1.617], [2.298, 7.275, 3.279], [7.202, 0.894, 5.687], [7.923, 6.376, 12.306], [12.008, 1.07, 9.123], [0.457, 5.622, 3.408], [14.16, 10.774, 4.062], [9.22, 9.996, 1.769], [0.401, 9.371, 0.706], [12.786, 12.384, 2.708], [3.526, 2.143, 11.871], [4.505, 0.171, 1.11], [12.292, 3.467, 1.505], [1.359, 3.324, 3.693], [8.781, 6.744, 8.462], [5.025, 0.393, 12.775], [9.408, 8.683, 9.774], [2.613, 1.394, 7.334], [1.139, 4.95, 13.379], [2.176, 2.19, 9.733], [3.008, 3.367, 1.8], [6.02, 11.565, 10.107], [8.562, 12.601, 10.354], [2.416, 4.541, 8.978]], "Sb": [[3.696, 11.198, 5.988], [10.502, 5.893, 12.856], [1.556, 3.713, 6.426], [6.415, 4.76, 13.877], [2.184, 9.412, 12.916], [0.594, 12.401, 12.96], [4.026, 8.133, 7.255], [14.044, 1.101, 12.962], [11.147, 9.996, 13.089], [12.734, 11.386, 11.043], [10.189, 6.421, 3.928], [4.833, 4.408, 11.486], [14.155, 10.179, 7.973], [4.003, 10.977, 1.966], [7.392, 5.382, 5.111], [0.848, 6.476, 9.789], [4.627, 7.268, 4.549], [12.628, 7.604, 0.334], [10.116, 3.185, 11.829], [12.825, 6.364, 5.239], [4.811, 5.403, 8.208], [2.76, 6.651, 11.995]], "Se": [[5.683, 2.264, 9.03], [11.542, 13.485, 5.958], [8.22, 14.133, 7.592], [7.464, 8.313, 2.254], [7.275, 7.452, 6.737], [5.193, 2.418, 2.002], [7.685, 5.34, 10.102], [4.805, 4.172, 5.802], [4.461, 12.283, 11.98], [8.836, 2.432, 4.84], [10.535, 0.334, 0.727], [10.621, 9.198, 5.692], [13.87, 13.56, 8.738], [0.299, 14.081, 2.194], [1.86, 10.263, 9.76], [10.384, 5.227, 7.574], [7.203, 0.862, 11.898]], "Te": [[7.181, 11.002, 5.241], [4.638, 8.955, 0.111], [6.957, 13.24, 1.468], [8.268, 11.107, 12.65], [11.125, 13.7, 11.318], [1.263, 7.908, 6.718], [9.707, 10.908, 8.564], [12.986, 3.158, 6.94], [5.376, 8.939, 10.342], [13.507, 4.563, 11.378], [11.572, 7.531, 10.664], [4.431, 12.83, 8.218], [3.573, 5.97, 1.291], [3.821, 13.45, 4.226], [9.869, 4.472, 1.801]]}}, "notes_on_the_results": {"why_null": "Values of youngs_modulus_gpa, bulk_modulus_gpa and shear_modulus_gpa that aren't known to be sound are left out."}, "run_times": ["melt and quench on a learned NEP in LAMMPS, and an anneal on PET-MAD-S 1.6, 6 runs (100 atoms): 1,025 to 1,166 s each on 4 vCPUs (AMD EPYC).", "r²SCAN+rVV10 relaxation in our DFT code, 6 runs (100 atoms): 91 to 775 s each on 8 vCPUs (AMD EPYC, Intel Xeon).", "r²SCAN optical spectrum and HSE06 levels in our DFT code, 6 runs (100 atoms): 106 to 274 s each on 16 vCPUs (AMD EPYC, Intel Xeon)."]}